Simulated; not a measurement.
{"formula": "SrCrF4", "space_group": "I4/mcm", "property": "lattice thermal conductivity", "of": {"temperature_K": 300}, "method": {"name": "the phonons' Boltzmann equation with three-phonon, four-phonon and isotope scattering but none by spins, and wave-like tunnelling between branches, on forces from r²SCAN+U", "program": "The DFT code, phono3py 4.13 and FourPhonon 1.3, with our own scripts for the force constants", "known_error": "In our test of r²SCAN near 300 K on 44 crystals that are bonded in three dimensions, it lay typically 13% above single crystals' measured values and 50% above polycrystals', and one in ten was off by a factor of 2. None of those was a metal or a magnet, or held hydrogen."}, "notes": ["The conductivity is a mean over directions, for the perfect lattice as it is at 0 K, whether or not that survives to this temperature.", "The force constants were fitted to the forces in 76 randomly displaced supercells, with Born charges found by perturbation theory with PBEsol+U, on the crystal as relaxed in that, with a U of 2.8 eV on Cr.", "The forces are those of the ferromagnetic state that was calculated, at 0 K. Heat that the spins carry is left out, and so is their scattering of phonons. That scattering would lower the lattice's part, above all where the spins are disordered. In our test at 300 K, MnF₂, MnO and MnTe, and NiO and Fe₂O₃ with a U, came out at 0.7 to 1.4 times their measured conductivities, but Cr₂O₃ at 3.4 times.", "The strongest bonds set the cubic forces' share, which says little of a loosely held atom.", "The carriers' medians are weighted by the heat that each mode carries, and that of the free path needn't be the product of the other two. These medians follow whichever modes still carry the heat, so more scattering can raise them.", "Branches are counted from the lowest at each wavevector.", "The phonons' mesh has 810 wavevectors, and a listed mode's share of the heat is that of all its equivalent wavevectors together. The modes nearest Γ also stand for the longer waves that the mesh misses, so their shares, and those of the lowest frequencies, depend on the mesh. The four-phonon rates are sampled at random, so the lifetime and share of a mode that is scattered mostly that way can be far off.", "Tunnelling between branches is in the conductivity, and is left out of the shares of the heat and of the medians.", "The heat capacity and the diffusivity too are the vibrations' alone.", "Wavevectors q are in the reciprocal axes of the conventional cell.", "The remaining notes are on the crystal's structure and ground state.", "In our tests on five chlorides and bromides, the gap in r²SCAN with a U was up to 1.5 eV too narrow. We have tested no fluoride, whose gap may be several eV too narrow.", "r²SCAN+U can choose the wrong magnetic order, or give one to a crystal that really has none.", "With a U, an order of the d orbitals can distort a crystal far more than it really does."], "caution": "The crystal's structure or ground state is in some doubt; see the notes after the results.", "values": {"conductivity_W_per_m_K": 3.9, "conductivity_by_axis_W_per_m_K": {"a": 3.8, "b": 3.8, "c": 4.1}, "isotopically_pure_conductivity_W_per_m_K": 3.9, "conductivity_in_100_nm_grains_W_per_m_K": 2.8, "conductivity_by_axis_within_one_100_nm_grain_W_per_m_K": {"a": 2.7, "b": 2.7, "c": 2.9}, "frequency_below_which_heat_is_carried_in_100_nm_grains_cm-1": {"50%": 65, "90%": 205}, "percent_of_heat_by_the_lowest_three_branches_in_100_nm_grains": 64, "lattice_thermal_diffusivity_mm2_per_s": 1.6, "isochoric_heat_capacity_MJ_per_m3_K": 2.47, "heat_carriers": {"median_free_path_nm": 30, "median_speed_km_per_s": 2.6, "median_lifetime_ps": 11, "percent_of_heat_capacity_that_carries_half_the_heat": 0.77}, "frequency_below_which_heat_is_carried_cm-1": {"50%": 50, "90%": 155}, "percent_of_heat_by_frequency_cm-1": {"0 to 25": 14, "25 to 50": 36, "50 to 75": 20, "75 to 100": 8, "100 to 125": 7, "125 to 150": 5, "150 to 175": 2, "175 to 200": 1, "200 to 225": 2, "225 to 250": 2, "over 250": 4}, "percent_of_heat_by_branch": {"1": 26, "2": 27, "3": 21, "4": 1, "5": 1, "6": 3, "7 to 36": 21}, "modes_that_carry_the_most_heat": [{"branch": 1, "at": "q = (1/9, 0, 1/5)", "equivalent_wavevectors": 8, "frequency_cm-1": 24, "speed_km_per_s": 2.6, "lifetime_ps": 66, "percent_of_heat": 4.6}, {"branch": 3, "at": "q = (1/9, 0, 0)", "equivalent_wavevectors": 4, "frequency_cm-1": 32, "speed_km_per_s": 4.8, "lifetime_ps": 30, "percent_of_heat": 4.2}, {"branch": 3, "at": "q = (1/9, 0, 1/5)", "equivalent_wavevectors": 8, "frequency_cm-1": 47, "speed_km_per_s": 5.0, "lifetime_ps": 15, "percent_of_heat": 3.8}, {"branch": 3, "at": "q = (0, 0, 1/5)", "equivalent_wavevectors": 2, "frequency_cm-1": 35, "speed_km_per_s": 5.6, "lifetime_ps": 32, "percent_of_heat": 2.9}, {"branch": 1, "at": "q = (1/9, 0, 0)", "equivalent_wavevectors": 4, "frequency_cm-1": 18, "speed_km_per_s": 2.7, "lifetime_ps": 60, "percent_of_heat": 2.7}, {"branch": 2, "at": "q = (1/9, 0, 0)", "equivalent_wavevectors": 4, "frequency_cm-1": 19, "speed_km_per_s": 2.9, "lifetime_ps": 52, "percent_of_heat": 2.6}, {"branch": 2, "at": "q = (1/9, 0, 1/5)", "equivalent_wavevectors": 8, "frequency_cm-1": 25, "speed_km_per_s": 2.9, "lifetime_ps": 30, "percent_of_heat": 2.5}, {"branch": 2, "at": "q = (1/9, 1/9, 1/5)", "equivalent_wavevectors": 8, "frequency_cm-1": 30, "speed_km_per_s": 2.6, "lifetime_ps": 41, "percent_of_heat": 2.5}], "heat_capacity_weighted_anharmonic_linewidth_percent_of_frequency": 3.2, "cubic_forces_at_classical_thermal_displacements_percent_of_harmonic": 21, "four_phonon_percent_of_heat_carrying_phonons_scattering": 16, "tunnelling_percent_of_conductivity": 8}, "structure": {"cell": {"a": 5.688, "c": 10.878}, "sites": [["Sr", "4a", 0, 0, 0.25], ["Cr", "4d", 0, 0.5, 0.5], ["F", "16l", 0.176, 0.676, 0.126]], "relaxed_in": "r²SCAN+U (U = 1 eV on Cr)", "starting_structure": "a calculated one from the Materials Project"}, "ground_state": {"method": "r²SCAN+U", "program": "dft", "energy_above_hull_meV_per_atom": 0, "magnetic_order": "ferromagnetic", "kind_of_order_is_decided_in_this_method": false}, "notes_on_the_results": {"notes": ["The conductivity would be 20% higher without four-phonon scattering, and unchanged in the relaxation-time approximation.", "Our own correction for the longest sound waves, which phono3py's mesh samples poorly, gives 13% of the conductivity.", "The grains' walls are taken to scatter every phonon. The conductivity in grains includes 0.32 W/(m K) of tunnelling, which was calculated again with the walls' scattering added to the modes' widths. The values by axis within one grain include tunnelling.", "Tunnelling isn't calculated again for the mean values without four-phonon scattering and with one isotope of each element, but is held at 0.32 W/(m K).", "By the fitted force constants, the lowest optical mode at Γ is 84 cm⁻¹, with 96% of its kinetic energy on F; and the lowest mode of the waves that double the cell, at the zone-boundary point q = (0, 0, 1), is 55 cm⁻¹, moving the atoms mostly perpendicular to c, with 64% of its kinetic energy on F and 36% on Sr. A mode can be low because its atoms are heavy, so these shares needn't show which atom is held most loosely.", "A separate calculation of its harmonic spectrum, by frozen waves, found no imaginary mode at its own wavevectors.", "The remaining notes are on the crystal's structure and ground state.", "The crystal's relaxation moved far from the starting structure.", "Learned potentials relaxed some other structures of this formula and put them higher, and DFT didn't calculate them, so one may still be lower.", "The lowest calculated mixture of competing phases rests on the fitted energy of Cr, with which that metal's compounds are usually off by 0.1 eV for each of its atoms, and seldom by over 0.3. Alloys and other metal-rich compounds of Cr are left out in r²SCAN+U, and one of them might lower the mixture.", "The magnetic order is undecided, since the lowest states are too close to rank with confidence.", "The gap depends on the order: in r²SCAN+U and on the same k-points, another state, with opposed spins and no net moment, has a gap that is 0.18 eV wider."]}, "run_times": {"this_property": ["Drawing of randomly displaced supercells: 2 s on 4 vCPUs (Intel Xeon).", "r²SCAN+U single point, 72 runs (spin-polarised): from 8 s (36 atoms, 12 k-points) to 35 s (60 atoms, 9 k-points) on 16 vCPUs, summing to 23 min.", "r²SCAN+U single point, 8 runs (36 atoms, spin-polarised): from 23 s (4 k-points) to 38 s (6 k-points) on 4 vCPUs (AMD EPYC), summing to 3.9 min.", "PBEsol+U single point, 5 runs (12 atoms, spin-polarised): from 8 s (75 k-points) to 14 s (245 k-points) on 4 vCPUs (AMD EPYC), summing to 47 s.", "PBEsol+U search for the lowest filling of the orbitals, 2 runs (12 atoms, 16 k-points, spin-polarised, light settings): 4 to 15 s each on 4 vCPUs (AMD EPYC).", "PBEsol+U relaxation (12 atoms, 75 k-points, spin-polarised, 5 steps): 14 s on 4 vCPUs (AMD EPYC).", "PBEsol+U single point with band energies, 2 runs (12 atoms, 245 k-points, spin-polarised): 16 s (bands at 8 k-points) and 24 s (bands at 40 k-points) on 4 vCPUs (AMD EPYC).", "PBEsol+U DFPT permittivity and Born charges with their ground state (12 atoms, 75 k-points, further k-points of its own for the field's response, spin-polarised): 18 s on 16 vCPUs (AMD EPYC).", "phono3py and FourPhonon, phonon Boltzmann transport with three-phonon scattering and randomly sampled four-phonon processes, after a fit of force constants to given forces (12 atoms, 810 three-phonon q-points): 4.7 min on 16 vCPUs (AMD EPYC).", "Together these used 7.7 vCPU-hours."]}}